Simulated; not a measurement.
{"formula": "Sr3Mg2In3", "space_group": "Immm", "property": "relaxed structure and formation energy", "method": {"name": "r²SCAN", "program": "dft", "known_error": "On alloys and other crystals with few anions or none in our tests, it missed measured formation enthalpies by 0.05 eV per atom and volumes by 1.5% on average. Its competing phases and elements may have used any of our builds. Put on one zero, their energies agreed within 0.13 meV per atom in nine of ten, but about one magnetic run in fifty ended in another state."}, "notes": ["A learned potential took the relaxation's first steps, and DFT finished it. No distortion of lower symmetry was looked for, except any that an order of spins or orbitals brings, so the crystal may be unstable against one.", "The hull is built from a list of measured and predicted phases of these elements, in the same method. Most of those were relaxed by a learned potential and then loosely by DFT, which in a few left the potential's cell as it was.", "The states at the Fermi level are averaged over about 0.1 eV.", "A label such as Sr1 counts that element's sites, in the structure's order.", "The formation energy is relative to fcc Sr (ferromagnetic in r²SCAN, unlike the real metal; the moments lower that metal by about 8 meV per Sr atom), hcp Mg and tetragonal In."], "values": {"formation_energy_eV_per_atom": -0.359, "energy_above_hull_meV_per_atom": 103, "cohesive_energy_eV_per_atom": 2.36, "band_gap_eV": 0.0, "states_at_fermi_level_per_eV_per_atom": 0.4, "unenhanced_sommerfeld_coefficient_mJ_per_K2_per_mol_of_atoms": 0.95, "density_g_per_cm3": 4.53, "volume_Å3_per_atom": 30.06, "magnetic_order": "none", "dimensions_of_bonding": 3, "is_polar": false, "nearest_neighbours_Å": {"Mg–In": 3.01, "Sr–Mg": 3.38, "Sr–In": 3.48}, "neighbours": {"Sr1": "8 In (4 at 3.56 and 4 at 3.76 Å) and 4 Sr at 3.61 Å [cuboctahedron]", "Sr2": "4 Mg (2 at 3.38 and 2 at 3.39 Å), 6 In (2 at 3.48 and 4 at 3.58 Å) and 2 Sr at 3.61 Å", "Mg": "4 In (2 at 3.01 and 2 at 3.27 Å), 4 Sr (2 at 3.38 and 2 at 3.39 Å) and 4 Mg at 3.57 Å [distorted cuboctahedron]", "In1": "8 Sr (4 at 3.48 and 4 at 3.56 Å)", "In2": "4 Mg (2 at 3.01 and 2 at 3.27 Å) and 6 Sr (4 at 3.58 and 2 at 3.76 Å)"}, "shortest_distances_of_other_pairs_Å": {"In–In": 3.88}, "lowest_mixture_of_other_formulas": [{"formula": "SrMgIn", "space_group": "P4/nmm", "share_of_atoms": 0.75, "formation_energy_eV_per_atom": -0.428, "structure_is_by_analogy": true}, {"formula": "SrIn", "space_group": "Fdd2", "share_of_atoms": 0.25, "formation_energy_eV_per_atom": -0.564, "structure_is_from": "the Materials Project"}], "energy_above_that_mixture_meV_per_atom": 103}, "structure": {"cell": {"a": 4.856, "b": 5.217, "c": 18.982}, "sites": [["Sr", "2a", 0, 0, 0], ["Sr", "4j", 0.5, 0, 0.3688], ["Mg", "4i", 0, 0, 0.245], ["In", "2c", 0.5, 0.5, 0], ["In", "4j", 0.5, 0, 0.1513]], "relaxed_in": "r²SCAN", "before_relaxation": {"source": "a calculated one from the Alexandria database", "space_group": "Immm", "cell": {"a": 4.847, "b": 5.251, "c": 19.146}, "sites": [["Sr", "2a", 0, 0, 0], ["Sr", "4j", 0.5, 0, 0.3679], ["Mg", "4i", 0, 0, 0.2446], ["In", "2c", 0.5, 0.5, 0], ["In", "4j", 0.5, 0, 0.1498]]}}, "notes_on_the_results": {"notes": ["Another structure of this formula, one from Alexandria in space group Cmcm, lies 72 meV per atom below the crystal. That structure has a formation energy of −0.431 eV per atom and 32.1 Å³ per atom, and is listed with 16 atoms in its primitive cell. On its own mesh of k-points, that structure's gap is zero in r²SCAN.", "No lower state came from starting with parallel or opposed spins."]}, "run_times": {"relaxation_and_ground_state": ["The learned potential PET-MAD, first guess at the structure, which DFT may not use (8 atoms): 14 s on 4 vCPUs (AMD EPYC).", "r²SCAN single point, 7 runs (8 atoms): from 11 s (128 k-points, light settings) to 24 s (128 k-points, spin-polarised, light settings) on 4 vCPUs (Intel Xeon), summing to 2.2 min.", "r²SCAN single point, 4 runs (16 atoms, spin-polarised, light settings): from 7 s (98 k-points) to 25 s (64 k-points) on 16 vCPUs, summing to 60 s.", "r²SCAN relaxation (8 atoms, 160 k-points, 5 steps): 13 s on 16 vCPUs (Intel Xeon).", "r²SCAN single point with band energies (8 atoms, 240 k-points, bands at 184 k-points): 10 s on 16 vCPUs (Intel Xeon).", "Together these used 32 vCPU-minutes."]}}